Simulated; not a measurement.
{"formula": "KYPo2", "space_group": "R-3m", "property": "refractive index and optical absorption", "method": {"name": "r²SCAN+rVV10 by independent particles, moved to HSE06's gap, without excitons, local fields, phonons or spin–orbit coupling", "program": "dft", "known_error": "In our tests on 54 crystals with direct gaps over 1.2 eV, it missed the refractive index measured below the gap by 3% on average, while Abbe numbers were about a quarter too high, and absorption near the edge was often only half the measured."}, "notes": ["If p, d or f levels of Po form a band edge, spin–orbit coupling mixes them, which can shrink the spread between polarisations.", "The onsets share the error of HSE06's gap. We have no test against measurement on compounds of Po or At, and in our tests on 56 of Tl, Pb or Bi, HSE06 without spin–orbit coupling missed the measured gap by 0.5 eV on average, and was usually too wide.", "The remaining notes are on the crystal's structure and ground state.", "Nearly all the compounds of Po from which the hull is built are copies of like elements' compounds, so a missing competing phase is likelier than usual.", "Without spin–orbit coupling, the gap in r²SCAN+rVV10 of a compound of Pb, Bi or Po can be far wider than the real one, as it is in PbTe and Bi₂Te₃.", "With spin–orbit coupling a gap in r²SCAN+rVV10 is usually too narrow, so it needn't be nearer the real one than the gap without."], "caution": "Some of these results are doubtful; see the notes after them.", "values": {"refractive_index_at_long_wavelengths": 2.67, "electronic_permittivity": 7.13, "refractive_index_at_589_nm": 3.16, "refractive_index_at_589_nm_by_polarisation": {"across c": 3.32, "along c": 2.83}, "birefringence_at_long_wavelengths": 0.205, "birefringence_at_589_nm": 0.488, "abbe_number": null, "onset_of_direct_absorption_at_1_per_μm_eV": 2.48, "onset_above_band_gap_eV": 0.8, "onset_of_direct_absorption_at_10_per_μm_eV": 2.59, "direct_absorption_at_589_nm_per_μm": 0, "efficiency_of_an_ideal_solar_cell_0.5_μm_thick_by_direct_absorption_percent": 7.9}, "structure": {"cell": {"a": 4.561, "c": 24.873}, "sites": [["K", "3a", 0, 0, 0], ["Y", "3b", 0, 0, 0.5], ["Po", "6c", 0, 0, 0.2381]], "relaxed_in": "r²SCAN+rVV10", "starting_structure": "a guess, made by putting other elements into another crystal's structure, with its cell estimated from like compounds, by learned potentials and a fit to DFT's volumes"}, "ground_state": {"method": "r²SCAN+rVV10", "program": "dft", "energy_above_hull_meV_per_atom": 0, "magnetic_order": "none"}, "notes_on_the_results": {"notes": ["Every transition is moved up by 0.24 eV, which makes the least direct gap 2.48 eV, as in HSE06. The band gap in HSE06 is 1.68 eV, and without phonons nothing is absorbed between the two.", "The transition across r²SCAN+rVV10's least direct gap, at Γ, is allowed: its Kane energy 2|p|²/m is 2.68 eV, as a mean over polarisations (4.0 across c and 0.12 along c). Several states lie at each end, and the Kane energy is summed over those at one end.", "Some polarisation reaches 1 per μm at 2.48 eV, and at 2.69 eV all of them do, a spread of 0.21 eV. By axis, it is first reached at 2.48 eV across c and 2.69 eV along c.", "Up to 9 eV, the mean ε₂, smoothed by 0.1 eV, has peaks of 13 at 2.8 eV, 9.7 at 4.9 eV and 9.8 at 5.6 eV.", "The mean index rises by 1.1112 from 656 to 486 nm, for an Abbe number of 2.0, which doesn't count, since the crystal absorbs at or near those wavelengths.", "Sunlight (AM1.5G) offers 23.0 mA/cm² above the band gap of 1.68 eV, of which a film 500 nm thick on a mirror, with no reflection at its front, absorbs 6.4 by direct transitions. With only the radiative loss of a perfect absorber with that gap, a film's efficiency would be 7.9%. With so indirect a gap a real film also absorbs with a phonon's help, as silicon does, and could be far more efficient.", "Spin–orbit coupling, which is left out, narrows the least direct gap by 0.87 eV, and may move the onsets by as much. The absorption at 589 nm could then be much stronger. A solar cell's efficiency could be far from this one."]}, "run_times": {"this_property": ["HSE06 single point with band energies (4 atoms, 108 k-points, bands at 2 k-points): 34 s on 16 vCPUs (Intel Xeon).", "r²SCAN+rVV10 single point with independent-particle optics, 2 runs (4 atoms, 108 k-points): 16 s (1 k-point for the optics, 15 empty bands) and 4.7 min (31 empty bands, k·p interpolation between the k-points) on 4 vCPUs (Intel Xeon).", "Together these used 29 vCPU-minutes."]}}